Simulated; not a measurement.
{"what": "The passage of one Ag atom through monolayer 1H-MoS₂ with Nb in place of one Mo.", "series": ["Metals through monolayer 1H-MoS₂ with Nb in place of one Mo (the metal changes)", "Ag through openings in monolayer 1H-MoS₂ (the opening changes)"], "method": "Plane-wave PAW DFT in our DFT code, with a smooth cutoff about 450 eV, Gaussian smearing of 0.01 eV, a dipole correction and a search for lower electronic states at each minimum and top. Structures, and every value that names no other method, are from r²SCAN+rVV10 on Γ alone, at its own lattice constant. The values of HSE06+rVV10, rev-vdW-DF2, RPBE are single points at those structures, and not their own minima or saddles. HSE06's rVV10 has our DFT code's own fitted damping. RPBE has no dispersion. Each value under energies includes the change that r²SCAN+rVV10 gave on a Γ-centred 3×3 k-mesh. The periodic cell is neutral, with one guest, and the sheet free-standing, with no substrate, metal film or field. Energies are static, with no zero-point or thermal terms, and with collinear spin and no spin–orbit coupling.", "search": "The learned potential PET-MAD-S 1.6 proposed the structures: it dropped the atom on up to ten spots of each face (or of one, where they're alike) and put it at 16 random places in the sheet, all within 2.4 Å of the defect's middle, and relaxed 14 ways through, of which 3 had their minima relaxed in DFT. The minima and tops given here were then relaxed in r²SCAN+rVV10, with every atom free and the cell fixed, the tops by a climbing elastic band. The atom was also dropped into the widest channel in r²SCAN+rVV10 itself. The path is the lowest over all those hops, which may be joined through copies by symmetry. Hops that looked far lower than the highest weren't climbed. No path was tried on which the atom stays behind in place of one of the sheet's, so a lower route may exist. The landings and the path were chosen on the coarser k-mesh. In choosing the deepest minimum, two more within 0.15 eV of the lowest were also compared on the finer one.", "lab_check": "The barriers are unchecked, as we found no measured one for a metal's passage through a known opening. Against related measurements, mostly on supported sheets or bulk crystals, r²SCAN+rVV10 missed two of our marks. Taking a top under the free atom's energy plus 0.3 eV as passable, it gave 4 of 5 reported outcomes (3 of them inferred with DFT's help), but not the only one that was blocked, Au at bilayer silica. For K on graphene it gave a binding 46% (0.46 eV) stronger, and a height just over 7% lower, than those on graphite, against marks of 25% and 7%. It met our marks on 6 bond lengths in graphene's holes (1.2% off on average; 4 are EXAFS fits of N-doped carbon powders) and on adatoms' sites and magnetism (5 of 6 right, but not Co's site).", "known_errors": "The search can miss a lower path or minimum. A second one, with other random starts and twice the effort, moved 5 of 58 random cases' barriers by over 0.1 eV: one down by 0.4 eV (53%), and four up by 8 to 14%. Another learned potential led DFT to a barrier over 0.1 eV lower in 2 of 27 (by 4 to 5%), and to such a deeper minimum in 1 of 28 (by 7% of its binding). Cells about twice as large moved 10 barriers by 0.05 eV on average (1.5% of their mean, but 45% of the smallest), and their binding energies by up to 7%, though the cases that depend most on the k-mesh weren't among them. In 4 cases VASP, on the same structures, differed by up to 0.02 eV in the barrier (at most 8%) and up to 0.13 eV in the binding energy (29% of that one).", "definitions": "A minimum counts if the guest has pulled none of the sheet's atoms from its place and lies within 3.2 Å of the defect's axis, or else only where no other was found. A landing is the lowest such one that an atom dropped from that side relaxed into, which can lie within the sheet, or at which the proposed paths stopped at over 2.1 Å from the middle on that side, if the way from there has the same top. A barrier is the path's top over that landing, so it leaves out the energy to get away again afterwards. The binding energy is the free atom's and the empty sheet's, less that of the deepest minimum that counts, which needn't lie on the path. A height is over the sheet's middle plane, as that lies about the atom. The solid metal is fcc Ag.", "empty_sheet": {"cell": "Mo26S54Nb1", "unstrained_lattice_constant_A": 3.172, "faces_are_alike": true, "widest_straight_channel_radius_to_the_nuclei_A": 1.82, "cell_moment_muB": {"r²SCAN+rVV10": 1.0, "HSE06+rVV10": 1.0, "rev-vdW-DF2": 1.0, "RPBE": 1.0}, "highest_filled_and_lowest_empty_level_from_the_upper_vacuum_eV": {"r²SCAN+rVV10": [-6.12, -5.98], "HSE06+rVV10": [-6.37, -6.03]}, "about": "This is the lowest form that was found from starts near the plain cut. One whose atoms have hopped to other sites could be lower.", "largest_move_as_the_opening_relaxed_A": 0.05}, "free_atom_moment_muB": {"r²SCAN+rVV10": 1.0, "HSE06+rVV10": 1.0, "rev-vdW-DF2": 1.0, "RPBE": 1.0}, "energies": {"barrier_from_above_eV": {"r²SCAN+rVV10": 7.1, "HSE06+rVV10": 7.06, "rev-vdW-DF2": 6.89, "RPBE": 7.44}, "binding_energy_eV": {"r²SCAN+rVV10": 2.34, "HSE06+rVV10": 2.44, "rev-vdW-DF2": 1.99, "RPBE": 1.39}, "top_over_the_free_atom_eV": {"r²SCAN+rVV10": 4.76, "HSE06+rVV10": 4.62, "rev-vdW-DF2": 4.91, "RPBE": 6.06}, "deepest_minimum_over_the_solid_metal_eV": {"r²SCAN+rVV10": 0.83}, "top_over_the_solid_metal_eV": {"r²SCAN+rVV10": 7.93}, "deepest_minimum_over_an_adatom_on_the_perfect_sheet_eV": {"r²SCAN+rVV10": -1.47, "HSE06+rVV10": -1.72, "rev-vdW-DF2": -1.28, "RPBE": -1.23}, "top_over_an_adatom_on_the_perfect_sheet_eV": {"r²SCAN+rVV10": 5.63, "HSE06+rVV10": 5.35, "rev-vdW-DF2": 5.62, "RPBE": 6.21}}, "agreement": {"barrier_from_above": "The 4 functionals span 0.55 eV (8% of r²SCAN+rVV10's value), and agree on the sign.", "binding_energy": "The 4 functionals span 1.05 eV (45% of r²SCAN+rVV10's value), and agree on the sign.", "top_over_the_free_atom": "The 4 functionals span 1.44 eV (30% of r²SCAN+rVV10's value), and agree on the sign."}, "rates": {"about": "log₁₀ of the passages a second of an atom at the upper landing, by Arrhenius's law with an assumed, and not calculated, attempt frequency of 10¹³ per second. It leaves out getting away on the far side, and the atom's leaving by easier ways.", "at_100_C": {"r²SCAN+rVV10": -82.9, "HSE06+rVV10": -82.4, "rev-vdW-DF2": -80.1, "RPBE": -87.5, "spread_in_decades": 7.4}, "at_400_C": {"r²SCAN+rVV10": -40.2, "HSE06+rVV10": -39.9, "rev-vdW-DF2": -38.6, "RPBE": -42.7, "spread_in_decades": 4.1}}, "landing_from_above": {"height_A": 3.23, "nearest_neighbours_A": {"S": [2.54, 2.54, 2.55], "Nb": [3.23]}, "guest_hirshfeld_moment_muB": 0.0, "guest_bader_charge_e": 0.57, "largest_move_of_a_sheet_atom_A": 0.06, "cell_moment_muB": {"r²SCAN+rVV10": 0.0, "HSE06+rVV10": 0.0, "rev-vdW-DF2": 0.0, "RPBE": 0.0}, "highest_filled_and_lowest_empty_level_from_the_upper_vacuum_eV": {"r²SCAN+rVV10": [-5.69, -4.07], "HSE06+rVV10": [-5.95, -3.86]}}, "top_of_the_path": {"height_A": -0.0, "nearest_neighbours_A": {"S": [2.36, 2.36, 2.64, 2.64], "Mo": [2.44, 2.56, 2.85], "Nb": [2.91]}, "guest_hirshfeld_moment_muB": 0.0, "guest_bader_charge_e": 0.14, "sheet_bonds_opened": ["Mo–Nb from 3.20 to 4.62 Å", "Mo–S from 2.40 to 4.24 Å", "Mo–S from 2.40 to 4.24 Å"], "sheet_bonds_made": ["Mo–S from 3.96 to 2.50 Å", "Mo–S from 3.96 to 2.50 Å"], "largest_move_of_a_sheet_atom_A": 1.55, "cell_moment_muB": {"r²SCAN+rVV10": 0.0, "HSE06+rVV10": 0.0, "rev-vdW-DF2": 0.0, "RPBE": 0.0}, "highest_filled_and_lowest_empty_level_from_the_upper_vacuum_eV": {"r²SCAN+rVV10": [-5.72, -5.3], "HSE06+rVV10": [-5.95, -5.26]}, "energy_of_bending_the_sheet_alone_eV": 6.85}, "path": {"about": "From above to below, in r²SCAN+rVV10, without the finer mesh. Energies count from the landing from above, and the images' include the smearing's entropy.", "steps": [{"minimum_eV": 0.0, "height_A": 3.23, "nearest_neighbours_A": {"S": [2.54, 2.54, 2.55], "Nb": [3.23]}}, {"hop": "not climbed, as it looked far lower than the highest"}, {"minimum_eV": 0.12, "height_A": 3.34, "nearest_neighbours_A": {"S": [2.55, 2.59, 2.6]}}, {"hop": "climbed", "top_eV": 7.02, "images_height_A": [3.34, 2.66, 1.82, 0.89, -0.0, -0.78, -1.81, -2.67, -3.34], "images_eV": [0.12, 1.71, 5.05, 6.5, 7.02, 6.59, 5.0, 1.63, 0.12], "images_cell_moment_muB": [0, 0, 0, 0, 0, 0, 0, 0, 0]}, {"minimum_eV": 0.12, "height_A": -3.34, "nearest_neighbours_A": {"S": [2.55, 2.59, 2.6]}}, {"hop": "not climbed, as it looked far lower than the highest"}, {"minimum_eV": 0.0, "height_A": -3.23, "nearest_neighbours_A": {"S": [2.54, 2.54, 2.55], "Nb": [3.23]}}], "crosses_this_far_from_the_axis_A": 2.9, "higher_paths_tops_eV": [7.68, 7.81]}, "structures": {"about": "Cartesian positions in Å, from r²SCAN+rVV10, of the guest and of 24 of the sheet's atoms about its way.", "cell": [[14.276, 8.242, 0.0], [-14.276, 8.242, 0.0], [0.0, 0.0, 17.0]], "empty": ["Mo 3.20 -0.01 0.00", "S -3.17 1.83 1.55", "S -3.17 1.83 -1.55", "Nb 0.00 0.00 0.00", "S 1.63 -0.94 1.56", "S 1.63 -0.94 -1.56", "Mo -1.59 2.78 0.00", "S 0.00 1.88 1.56", "S 0.00 1.88 -1.56", "Mo 1.59 2.78 0.00", "Mo -3.18 -5.50 0.00", "Mo 0.00 -5.49 0.00", "Mo -1.61 -2.77 0.00", "S 0.00 -3.66 1.55", "S 0.00 -3.66 -1.55", "Mo 1.61 -2.77 0.00", "Mo -4.78 -2.76 0.00", "S -3.19 -3.68 1.55", "S -3.19 -3.68 -1.55", "S -4.78 -0.92 1.55", "S -4.78 -0.92 -1.55", "Mo -3.20 -0.01 0.00", "S -1.63 -0.94 1.56", "S -1.63 -0.94 -1.56"], "landing_from_above": ["Ag 0.00 0.00 3.25", "Mo 3.21 0.01 0.01", "S -3.19 1.84 1.56", "S -3.18 1.83 -1.55", "Nb 0.00 0.00 0.02", "S 1.67 -0.97 1.59", "S 1.62 -0.93 -1.54", "Mo -1.61 2.77 0.01", "S 0.00 1.93 1.59", "S 0.00 1.87 -1.54", "Mo 1.61 2.77 0.01", "Mo -3.18 -5.50 -0.01", "Mo 0.00 -5.50 0.00", "Mo -1.60 -2.78 0.01", "S 0.00 -3.68 1.56", "S 0.00 -3.67 -1.55", "Mo 1.60 -2.78 0.01", "Mo -4.77 -2.75 0.00", "S -3.19 -3.69 1.56", "S -3.18 -3.67 -1.56", "S -4.79 -0.92 1.56", "S -4.77 -0.92 -1.56", "Mo -3.21 0.01 0.01", "S -1.67 -0.97 1.59", "S -1.62 -0.93 -1.54"], "top_of_the_path": ["Ag -2.13 -1.97 0.00", "Mo 3.12 -0.02 0.00", "S -3.23 2.08 1.59", "S -3.23 2.08 -1.59", "Nb -0.09 0.11 0.00", "S 1.54 -0.98 1.55", "S 1.54 -0.98 -1.55", "Mo -1.63 2.91 0.00", "S -0.01 1.99 1.56", "S -0.01 1.99 -1.56", "Mo 1.58 2.82 0.00", "Mo -3.52 -5.66 0.00", "Mo 0.47 -5.76 0.00", "Mo -1.46 -4.31 0.00", "S 0.23 -3.91 1.61", "S 0.23 -3.91 -1.61", "Mo 1.64 -2.83 0.00", "Mo -4.87 -2.74 0.00", "S -3.28 -3.76 1.56", "S -3.27 -3.76 -1.56", "S -4.79 -0.85 1.53", "S -4.79 -0.85 -1.53", "Mo -3.26 0.34 0.00", "S -1.69 -0.46 1.75", "S -1.69 -0.46 -1.75"]}, "run_times": ["relaxation with r²SCAN+rVV10 in our DFT code (3 atoms): 6 s on 8 vCPUs (AMD EPYC).", "starting structures, relaxed by the learned potential PET-MAD-S 1.6 (81 atoms): 45 s on 4 vCPUs (AMD EPYC).", "r²SCAN+rVV10 relaxations in our DFT code, with searches for lower electronic states, 9 runs (81 to 82 atoms): 133 to 372 s each on 16 vCPUs (AMD EPYC, Intel Xeon).", "a search for resting places and paths, by the learned potential PET-MAD-S 1.6 (82 atoms): 1,764 s on 8 vCPUs (AMD EPYC).", "r²SCAN+rVV10 climbing elastic band in our DFT code, with a search for lower electronic states at its top, 3 runs (82 atoms): 660 to 898 s each on 16 vCPUs (AMD EPYC).", "single points in our DFT code, with searches for lower electronic states, by r²SCAN+rVV10, rev-vdW-DF2, RPBE, 6 runs (1 to 82 atoms): 30 to 1,011 s each on 16 vCPUs (AMD EPYC, AMD EPYC 9755).", "HSE06+rVV10 single point in our DFT code, started from r²SCAN+rVV10's, with searches for lower electronic states, 3 runs (81 to 82 atoms): 32 to 78 s each on one H200.", "single points in our DFT code, with searches for lower electronic states, by r²SCAN+rVV10 (81 atoms): 268 s on 16 vCPUs (AMD EPYC).", "HSE06+rVV10 single point in our DFT code, started from r²SCAN+rVV10's, with searches for lower electronic states (1 atoms): 14 s on one H100.", "r²SCAN+rVV10 relaxation of the solid metal in our DFT code (1 atoms): 7 s on 8 vCPUs (AMD EPYC)."]}